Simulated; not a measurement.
{"formula": "CsK2Cu3As2", "space_group": "R-3m", "property": "refractive index and optical absorption", "method": {"name": "r²SCAN+rVV10 by independent particles, moved to HSE06's gap, without excitons, local fields, phonons or spin–orbit coupling", "program": "dft", "known_error": "In our tests on 54 crystals with direct gaps over 1.2 eV, it missed the refractive index measured below the gap by 3% on average, while Abbe numbers were about a quarter too high, and absorption near the edge was often only half the measured."}, "notes": ["The onsets share the error of HSE06's gap. In our tests on 80 compounds of Cu or Ag, HSE06 missed the measured gap by 0.35 eV on average, and was usually too narrow.", "Coordinates of k are in the reciprocal axes of the conventional cell.", "The remaining notes are on the crystal's structure and ground state.", "The gap in r²SCAN+rVV10 is typically 20 to 30% too narrow, by our tests."], "caution": "Some of these results are doubtful; see the notes after them.", "structure": {"cell": {"a": 5.798, "c": 20.827}, "sites": [["Cs", "3a", 0, 0, 0], ["K", "6c", 0, 0, 0.4115], ["Cu", "9d", 0.5, 0, 0.5], ["As", "6c", 0, 0, 0.2446]], "relaxed_in": "r²SCAN+rVV10", "starting_structure": "a calculated one from the Open Quantum Materials Database"}, "values": {"refractive_index_at_long_wavelengths": 2.63, "electronic_permittivity": 6.93, "refractive_index_at_589_nm": 3.2, "refractive_index_at_589_nm_by_polarisation": {"across c": 3.34, "along c": 2.89}, "birefringence_at_long_wavelengths": 0.127, "birefringence_at_589_nm": 0.446, "abbe_number": null, "onset_of_direct_absorption_at_1_per_μm_eV": 1.95, "onset_above_band_gap_eV": 0.11, "onset_of_direct_absorption_at_10_per_μm_eV": 2.48, "direct_absorption_at_589_nm_per_μm": 3.0, "efficiency_of_an_ideal_solar_cell_0.5_μm_thick_by_direct_absorption_percent": 22.0}, "ground_state": {"method": "r²SCAN+rVV10", "program": "dft", "energy_above_hull_meV_per_atom": 0, "magnetic_order": "none"}, "notes_on_the_results": {"notes": ["Every transition is moved up by 0.72 eV, which makes the least direct gap 1.92 eV, as in HSE06. The band gap in HSE06 is 1.84 eV, and without phonons nothing is absorbed between the two.", "The transition across r²SCAN+rVV10's least direct gap, at the zone-boundary point k = (0, 0, 1.5), is allowed: its Kane energy 2|p|²/m is 2.04 eV, as a mean over polarisations (3.1 across c and 0.00 along c). That is summed over the 2 transitions within about 0.03 eV of the lowest.", "Some polarisation reaches 1 per μm at 1.94 eV, and at 2.22 eV all of them do, a spread of 0.28 eV. By axis, it is first reached at 1.94 eV across c and 2.22 eV along c.", "Up to 9 eV, the mean ε₂, smoothed by 0.1 eV, has peaks of 9.4 at 3.4 eV, 9.0 at 4.4 eV and 5.5 at 6.5 eV.", "Light of 589 nm lies above the direct gap, so the index there is the real part of a complex one, which we haven't tested and which can change fast with the wavelength. The mean index rises by 0.6579 from 656 to 486 nm, for an Abbe number of 3.3, which doesn't count, since the crystal absorbs at or near those wavelengths.", "Sunlight (AM1.5G) offers 18.4 mA/cm² above the band gap of 1.84 eV, of which a film 500 nm thick on a mirror, with no reflection at its front, absorbs 15.5 by direct transitions. With only the radiative loss of a perfect absorber with that gap, a film's efficiency would be 22.0%."]}, "run_times": {"this_property": ["HSE06 single point with band energies (8 atoms, 108 k-points, bands at 3 k-points): 85 s on 16 vCPUs (Intel Xeon).", "r²SCAN+rVV10 single point with independent-particle optics (8 atoms, 108 k-points, 95 bands, k·p interpolation between the k-points): 48 s on 4 vCPUs (Intel Xeon).", "r²SCAN+rVV10 single point with independent-particle optics (8 atoms, 108 k-points, 1 k-point for the optics, 13 empty bands): 27 s on 4 vCPUs (Intel Xeon).", "Together these used 28 vCPU-minutes."]}}